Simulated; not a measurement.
{"formula": "CuMnO2", "space_group": "C2/m", "property": "the gap in a hybrid made for molecules, with unscreened exchange at long range", "method": {"name": "a long-range corrected hybrid, starting from the crystal as relaxed in r²SCAN+U (U = 1.7 eV on Mn)", "program": "dft", "settings": {"hybrid": "LC-wPBE"}, "run_in": "LC-ωPBE", "as_run": ["The DFT code calculated the crystal as relaxed in r²SCAN+U, with no atom moved and in its magnetic order, in LC-ωPBE, which has no exact exchange at short range and 100% at long range, on PBE."], "in_general": "CAM-B3LYP (Yanai et al., 2004) and LC-ωPBE (Vydrov and Scuseria, 2006) lack a crystal's screening. Spin–orbit coupling and zero-point motion are left out. Allowing for those, in our tests CAM-B3LYP's gaps were 1 to 3 eV too wide in semiconductors and main-group oxides, and LC-ωPBE's 4 to 5, reaching 5 and 7 with partly filled d shells. CAM-B3LYP was within about 1 eV in alkali halides and alkaline-earth fluorides. The DFT code gives the levels and the moments. Our own scripts find the band edges, taking levels between the k-mesh's points from a like hybrid of shorter range."}, "notes": ["The DFT code calculated the crystal as relaxed in r²SCAN+U, with no atom moved and in its magnetic order, in LC-ωPBE, which has no exact exchange at short range and 100% at long range, on PBE."], "structure": {"cell": {"a": 5.617, "b": 2.895, "c": 5.87, "beta": 103.99}, "sites": [["Cu", "2a", 0, 0, 0], ["Mn", "2d", 0, 0.5, 0.5], ["O", "4i", 0.0937, 0, 0.3197]], "relaxed_in": "r²SCAN+U (U = 1.7 eV on Mn)", "starting_structure": "a calculated one from the Materials Project"}, "values": {"band_gap_by_LC-ωPBE_in_eV": 7.07}, "notes_on_the_results": {"notes": ["Band gap (LC-ωPBE): 7.07 eV, indirect. The least direct gap is 7.58 eV. That is in the zone of the magnetic cell, which is twice as large as the crystal's primitive cell and folds its bands. r²SCAN+U's own gap is 0.75 eV, and its least direct gap is 1.12 eV.", "Moments in LC-ωPBE: Mn 3.33 (3.39 before) μB, with a net moment of 0.00 μB per formula unit."]}, "run_times": {"this_calculation": ["LC-ωPBE single point (8 atoms, 72 k-points, spin-polarised): 1.7 min on 16 vCPUs (AMD EPYC).", "The DFT code, double-range-separated hybrid single point with band energies (8 atoms, 72 k-points, bands at 8 k-points, spin-polarised): 2.2 min on 16 vCPUs (Intel Xeon).", "Together these used 63 vCPU-minutes."]}}